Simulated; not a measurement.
{"formula": "VHSeS", "space_group": "R3m", "property": "relaxed structure and formation energy", "method": {"name": "r²SCAN+rVV10", "program": "dft", "known_error": "On layered crystals in our tests, it missed measured formation enthalpies by 0.08 eV per atom and volumes by 1.9% on average. Its competing phases and elements may have used any of our builds. Put on one zero, their energies agreed within 0.13 meV per atom in nine of ten, but about one magnetic run in fifty ended in another state."}, "notes": ["A learned potential took the relaxation's first steps, and DFT finished it. No distortion of lower symmetry was looked for, except any that an order of spins or orbitals brings, so the crystal may be unstable against one.", "The hull is built from a list of measured and predicted phases of these elements, in the same method. Most of those were relaxed by a learned potential and then loosely by DFT, which in a few left the potential's cell as it was.", "In our tests the cohesive energies of 22 transition metals missed by 0.4 eV per atom on average, and a compound carries its elements' errors in proportion.", "The formation energy leaves out zero-point energy, which matters with so much hydrogen.", "Our list of phases has no other structure of this formula, so none was compared."], "caution": "Some of these results are doubtful; see the notes after them.", "structure": {"cell": {"a": 3.188, "c": 19.303}, "sites": [["V", "3a", 0, 0, 0], ["H", "3a", 0, 0, 0.3365], ["Se", "3a", 0, 0, 0.7555], ["S", "3a", 0, 0, 0.5875]], "relaxed_in": "r²SCAN+rVV10", "before_relaxation": {"source": "a calculated one from the Alexandria database", "space_group": "R3m", "cell": {"a": 3.201, "c": 20.608}, "sites": [["V", "3a", 0, 0, 0], ["H", "3a", 0, 0, 0.3368], ["Se", "3a", 0, 0, 0.7508], ["S", "3a", 0, 0, 0.5922]]}}, "values": {"formation_energy_eV_per_atom": -0.668, "energy_above_hull_meV_per_atom": 88, "cohesive_energy_eV_per_atom": 3.93, "band_gap_eV": 0.95, "gap_is_direct": false, "least_direct_gap_eV": 1.8, "density_g_per_cm3": 4.78, "volume_Å3_per_atom": 14.16, "magnetic_order": "none", "dimensions_of_bonding": 2, "is_polar": true, "nearest_neighbours_Å": {"V–H": 1.84, "V–S": 2.39, "H–Se": 2.47}, "neighbours": {"V": "3 H at 1.84 Å, 3 S at 2.39 Å and 3 Se at 2.52 Å", "H": "3 V at 1.84 Å", "Se": "3 H at 2.47 Å and 3 V at 2.52 Å", "S": "3 V at 2.39 Å"}, "shortest_distances_of_other_pairs_Å": {"V–V": 3.19}, "lowest_mixture_of_other_formulas": [{"formula": "V5Se8", "space_group": "C2/m", "share_of_atoms": 0.406, "formation_energy_eV_per_atom": -0.987, "structure_is_from": "the Materials Project"}, {"formula": "H2S", "space_group": "Pbcm", "share_of_atoms": 0.375, "formation_energy_eV_per_atom": -0.175, "structure_is_from": "the Materials Project"}, {"formula": "V3S4", "space_group": "C2/m", "share_of_atoms": 0.219, "formation_energy_eV_per_atom": -1.323, "structure_is_from": "the Materials Project"}], "energy_above_that_mixture_meV_per_atom": 88}, "notes_on_the_results": {"notes": ["Through its 3 H, 3 Se and 3 S, V shares faces with 6 V.", "The strongest bonds, judged by their lengths, form layers, and the shortest contact between those is Se–S at 3.68 Å.", "The formation energy is relative to bcc V, H₂ molecules, trigonal Se and orthorhombic S₈.", "No lower state came from starting with parallel or opposed spins.", "The band gap is indirect, from a point near k = (0.03, 0.02, 1.5) to a point near k = (0.2, 0.2, 0). The least direct gap lies at a point near k = (0.18, 0.18, 0). Here k is in the reciprocal axes of the conventional cell.", "At its size, the gap in r²SCAN+rVV10 is typically 20 to 40% too narrow, by our tests, and can be under half the real one."]}, "run_times": {"relaxation_and_ground_state": ["The learned potential PET-OMat, first guess at the structure, which DFT may not use (4 atoms): 12 s on 4 vCPUs (AMD EPYC).", "r²SCAN+rVV10 single point, 4 runs: from 4 s (4 atoms, 128 k-points, light settings) to 10 s (4 atoms, 196 k-points, spin-polarised) on 4 vCPUs (Intel Xeon), summing to 26 s.", "r²SCAN+rVV10 relaxation, 2 runs (4 atoms): 9 s (722 k-points, 2 steps) and 14 s (196 k-points, 7 steps) on 4 vCPUs (Intel Xeon).", "r²SCAN+rVV10 single point with band energies, 4 runs (4 atoms, 400 k-points): from 5 s (bands at 15 k-points) to 15 s (bands at 277 k-points) on 4 vCPUs (Intel Xeon), summing to 32 s.", "Together these used 6.2 vCPU-minutes."]}}